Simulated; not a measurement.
{"formula": "AuSi", "space_group": "C2/m", "property": "optical response and colour of a metal", "method": {"name": "r²SCAN", "program": "dft", "known_error": "In our tests on 21 metals, its reflectance near 633 nm missed the measured one by 4 percentage points in the median, but by 19 to 28 in copper, TiN and AuAl₂, and in an earlier test by 38 in VN."}, "notes": ["The spectrum is that of independent particles, without local fields or spin–orbit coupling. The free electrons' damping isn't calculated, but taken as 0.1 eV. The transitions between bands are smeared by 0.1 eV, and their lifetimes, which would smooth peaks and dips, are left out.", "A reflectance is a flat surface's at normal incidence, and the colour is that of its mirror reflection in daylight. They and ε are means over polarisations. The film is free-standing and has that mean ε, and the sunlight is AM1.5G. The sphere is far smaller than the wavelength, and a value for a range is a mean over photon energy.", "r²SCAN puts the filled d bands of Au too high, so any transitions from them begin too low, in a true metal by some tenths of an eV.", "The lowest plasmon is taken as the first energy at which ε₁ rises through zero with an ε₂ under 2, or under 5 if that zero is sharp. The strongest peak of energy loss can lie far higher. Over 8 eV ε₁ often grazes zero, so the plasmon can be many eV wide, and another zero could have counted. Its energy hasn't been tested against measurement."], "structure": {"cell": {"a": 7.151, "b": 4.702, "c": 4.847, "beta": 112.48}, "sites": [["Au", "4i", 0.2356, 0, 0.3294], ["Si", "4i", 0.3202, 0, 0.885]], "relaxed_in": "r²SCAN", "starting_structure": "a calculated one from the Alexandria database"}, "values": {"unscreened_plasma_energy_of_free_electrons_eV": 2.22, "least_unscreened_plasma_energy_over_polarisations_eV": 1.46, "polarisation_of_plasmon_and_onset": "in the direction in which the crystal conducts best", "lowest_plasmon_eV": 16.46, "interband_onset_eV": 0.55, "reflectance_percent": {"450 nm": 51, "550 nm": 52, "633 nm": 53, "650 nm": 52}, "permittivity_at_633_nm": {"ε1": 17, "ε2": 27}, "interband_ε2": {"0.5 eV": 0.74, "0.75 eV": 4.8, "1 eV": 9.2, "1.25 eV": 17, "1.5 eV": 19, "2 eV": 27, "3 eV": 22, "5 eV": 7.5}, "colour_CIELAB": {"L*": 77, "a*": 1, "b*": 0, "C*": 1}, "sunlight_absorbed_by_an_opaque_piece_percent": 51, "daylight_through_a_10_nm_film_percent": 17, "width_of_hyperbolic_range_eV": 0.02, "absorption_of_a_small_sphere_in_water_um2_per_um3": {"400 to 700 nm": 8.1, "700 to 1350 nm": 1.7}, "mean_interband_ε2_from_800_to_2500_nm": 11}, "ground_state": {"method": "r²SCAN", "program": "dft", "energy_above_hull_meV_per_atom": 0, "magnetic_order": "none"}, "notes_on_the_results": {"notes": ["The free electrons' plasma energy is 2.22 eV (2.7 at 10° from c, 2.3 along b and 1.5 at 33° from a). The plasmon is given for light polarised in the direction in which the crystal conducts best. That polarisation's ε₁ first rises through zero at 0.45 eV, but with an ε₂ of 8.1 that is too damped to count as a plasmon. The lowest zero that is sharp, or has little loss, is the plasmon at 16.46 eV.", "Up to 8 eV, the mean ε₂ of the transitions between bands has a local peak of 27 at 2.0 eV. For light polarised in the direction in which the crystal conducts best, the ε₂ of the transitions between bands first reaches 1 at 0.55 eV. A clear window, in which it stays under 1 just above the plasmon, is looked for only where the plasmon lies under 5 eV.", "At 633 nm, by axis, ε is 10 + 27i nearly perpendicular to the ab plane, 18 + 14i at 5° from a and 23 + 39i along b. Depending on the polarisation, the reflectance runs from 42 to 60%, a contrast of 17 points by the unrounded values.", "The absorption of a small sphere of it in water has no strong, clear peak between 0.5 and 5 eV, but rises to 66 μm² per μm³ by 5 eV. The sphere's plasmon needs ε₁ near −3.5 and a small ε₂.", "From 2.93 eV to 4.10 eV, ε₁ is negative for one polarisation and positive for another, and that is the widest of several such stretches. But to count as hyperbolic it has to be larger in size than ε₂ in both, and no such range is 0.05 eV wide. Within that stretch it comes nearest at 3.41 eV, where ε is −6.2 + 21i along b and 4.0 + 14i nearly perpendicular to the bc plane."]}, "run_times": {"this_property": ["r²SCAN single point with independent-particle optics (4 atoms, 800 k-points, 47 bands, k·p interpolation between the k-points): 41 s on 4 vCPUs (Intel Xeon)."]}}